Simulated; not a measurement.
{"formula": "Pd5PtBi2", "space_group": "Pbam", "property": "orbital make-up of the electronic states", "method": {"name": "r²SCAN, with Löwdin's projections of the states", "program": "our DFT code", "known_error": "In our tests on 61 crystals, our DFT code and VASP agreed within 0.05 eV on a centre and 1 point on a share nine times in ten, but another choice of orbitals often changes a share by 10 to 60% of itself, and typically moves a centre by 0.1 eV, or by 0.3 for an early metal's d and 0.7 for a metal's p."}, "notes": ["Our DFT code projects the states on free atoms' orbitals, made orthogonal by Löwdin's method, and our own script averages over energy, so counts and shares are approximate.", "A shell's centre is the mean energy of the middle 80% of its filled states, over all its element's atoms, and its marks are the means around their 10% and 90% points. Its count includes its share of the bonds, so a formally empty shell has one too.", "Energies are from the Fermi level, and states are counted down to −12 eV, or −17 for Bi 6s and Bi 6p. A shell may have gaps between its marks, so its centre is a mean and needn't be a level. Weight in a distant band can pull a mark far out, and the centre too.", "Densities of states are of both spins, and are converged to about 5%, except beside narrow peaks and in dips. Those at the Fermi level are averaged over about 0.1 eV, so beside a steep edge they take in its tail.", "The rest of the states lies in shells that aren't named, such as most elements' outer s, or in no orbital, as between the atoms. Most metals' empty p shells aren't projected on, so their neighbours' counts and shares take in part of that weight.", "These states are calculated without spin–orbit coupling, which would split Bi 6p and Pt 5d."], "values": {"filled_shells": {"Pd 4d": {"electrons_per_atom": 9.3, "centre_eV": -2.95, "lower_mark_eV": -4.8, "upper_mark_eV": -1.3}, "Pt 5d": {"electrons_per_atom": 9.1, "centre_eV": -3.16, "lower_mark_eV": -5.1, "upper_mark_eV": -1.3}, "Bi 6s": {"electrons_per_atom": 1.7, "centre_eV": -11.58, "lower_mark_eV": -12.9, "upper_mark_eV": -3.0}, "Bi 6p": {"electrons_per_atom": 3.0, "centre_eV": -4.86, "lower_mark_eV": -6.6, "upper_mark_eV": -1.3}}, "states_at_the_fermi_level_per_eV_per_atom": 0.93, "mean_states_per_eV_per_atom_in_ranges_from_the_fermi_level": {"−1.5 to 0 eV": 0.59, "−0.3 to 0 eV": 0.56, "0 to 0.3 eV": 0.91, "0 to 1.5 eV": 0.47}, "shares_at_the_fermi_level_percent": {"Pd 4d": 48, "Bi 6p": 28, "Pt 5d": 9, "Bi 6s": 2, "the rest": 12}, "states_at_the_fermi_level_per_eV_per_atom_of_its_element": {"Pd 4d": 0.72, "Pt 5d": 0.69, "Bi 6s": 0.068, "Bi 6p": 1.05}}, "structure": {"cell": {"a": 5.799, "b": 11.586, "c": 4.119}, "sites": [["Pd", "2a", 0, 0, 0], ["Pd", "4g", 0.0062, 0.2509, 0], ["Pd", "4h", 0.2465, 0.6243, 0.5], ["Pt", "2c", 0, 0.5, 0], ["Bi", "4h", 0.2469, 0.8743, 0.5]], "relaxed_in": "r²SCAN", "starting_structure": "a calculated one from the Alexandria database"}, "ground_state": {"method": "r²SCAN", "program": "our DFT code", "energy_above_hull_meV_per_atom": 51, "magnetic_order": "none"}, "notes_on_the_results": {"notes": ["Within 1.5 eV of the Fermi level the density of states, per eV and atom and averaged over about 0.1 eV, is highest (1.19) at the lower end of that range. Within 1.5 eV of the Fermi level it is lowest (0.22) at −0.45 eV."]}, "run_times": {"this_property": ["Our DFT code, r²SCAN single point with density of states (16 atoms, 162 k-points, 1,152-point k-mesh for the density of states): 95 s on 16 vCPUs (Intel Xeon)."]}}